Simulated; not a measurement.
{"material": "amorphous SiO₂/largely crystalline HfO₂ with an oxide layer of 75% Pr and 25% Gd", "family": "dipole layers between amorphous silica and largely crystalline hafnia", "design": {"dopant": "Pr", "codopant": "Gd", "share": 25}, "added_cations_1e14_per_cm2": {"Gd": 1.81, "Pr": 5.44}, "method": "Learned potentials made this structure. NEP89 quenched the two films, and PET-MAD relaxed them, and then, with every mass set to 25 u, melted the middle of the stack at 5000 K, held it at 3200 K for 4.5 ps, cooled it to 1400 K in 9 ps and then to 100 K, and relaxed it. r²SCAN in VASP at 420 eV (PAW, Γ point, dipole correction) then relaxed it for up to 12 steps, towards 0.12 eV/Å. Atoms tagged 0 stayed where the potentials put them, and those tagged 2 moved as one body. A threshold shift is the vacuum step of a blank, which is the same stack with a layer of HfO₂, less this stack's. The learned potential is poor for open 4f shells, so it melted Y in place of Gd, and only the DFT relaxation tells the two apart. There Gd is trivalent, with its 4f electrons held in the core, so their levels are left out of the gap. The learned potential is poor for open 4f shells, so it melted La in place of Pr, and only the DFT relaxation tells the two apart. There Pr is trivalent, with its 4f electrons held in the core, so their levels are left out of the gap. Our DFT code has no PAW file of Eu, Gd or Yb with 4f in the core, so VASP calculated these cells. The undoped ones are our DFT code's.", "check_against_measurements": "This method missed its check: for six elements, differences between mean shifts were 0.32 V off, where 0.25 was allowed and predicting no change gives 0.44. That supports a large change's direction, and not its size. The other quantities are unchecked. Measured with Gd alone, in other stacks: about −0.35 V from a cap of unknown dose, though +0.11 V without the gate's silicon overlayer (Caraveo-Frescas et al., Applied Physics Letters, 2012). No measured shift was compared for Pr.", "limits": "There is no silicon channel, gate metal or fixed charge, and the layer was put at the interface by hand. The potentials have no explicit long-range electrostatics. PET-MAD's energies favour large dipoles more than r²SCAN's do, so it probably exaggerates differences between layers. The slab's free faces can set its gap. The melt's height is fixed by an assumed volume for each oxide, which the added thickness mostly repeats.", "note": "This is one small glass. Its step scatters from glass to glass by 0.6 to 1.2 V, depending on the layer, so only the mean of many is a prediction. A state's shares are of its weight inside VASP's PAW spheres, and another division would give other shares.", "caution": "Some of these results are doubtful; see the notes after them.", "zero_of_the_shifts": "The blank only adds HfO₂ to HfO₂, which should shift nothing, yet its vacuum step lies 0.26 ± 0.05 V from that of the stack with no layer, for an unknown cause. So the zero of these shifts is unsure by about that much, and those from the blank were mostly more negative than the measured ones.", "threshold_shift_of_all_cells_V": {"mean": -0.551, "standard_error": 0.065, "cells": 128, "mean_from_the_stack_with_no_layer": -0.287}, "r2SCAN": {"vacuum_step_hafnia_less_silica_eV": -1.091, "slab_gap_eV": 4.31, "highest_filled_state_shares": {"Si": 0.0, "O": 0.91, "Hf": 0.06, "Pr": 0.03, "Gd": 0.0}, "lowest_empty_state_shares": {"Si": 0.01, "O": 0.21, "Hf": 0.45, "Pr": 0.29, "Gd": 0.04}, "threshold_shift_V": -0.305, "largest_force_left_eV_per_angstrom": 0.344, "dopants": {"Gd": {"effective_coordination_number": 6.37, "oxygen_bond_angstrom": 2.357, "share_of_its_oxygens_on_Si": 0.0, "share_of_its_oxygens_on_Hf": 0.93}, "Pr": {"effective_coordination_number": 5.0, "oxygen_bond_angstrom": 2.386, "share_of_its_oxygens_on_Si": 0.5, "share_of_its_oxygens_on_Hf": 0.5}}, "Si_O_Si_bridges": 44, "oxygens_on_one_Si": 8, "O_O_bonds": 0}, "structure_from_the_learned_potentials": {"cell_angstrom": [10.5, 10.5, 29.0], "elements": "Si O O Si O O O O O O O O O O Si O O O O Si O Si O Si O O O Si O O Si O Si Si O O O O O Si O O Si Si Si Si Si O O O O O O Si Si O O O Si Si Si Si O O O O O O Si Si O O O O Hf O O Hf Hf O O Hf O O O O O Hf Hf O O Hf Hf O O Hf O O O O O Hf O O O Hf Hf Hf O O Hf O O O Hf O O O O O O O O Hf O Hf Hf Hf Hf O O O O O O O O Hf Hf Hf Hf O O O Pr Gd O O Pr Pr Gd Pr Pr O O O Pr O O O O O O O", "tags": "10011111001101001000000010101101100110010001010000011001001111001111100122122122222111111222112121112121222112121222112211221121211122121222111111111111111111111111", "positions_angstrom": [[5.743, 4.929, 9.685], [6.033, 1.217, 6.159], [3.886, 8.082, 8.474], [4.698, 3.081, 11.542], [0.926, 1.431, 11.683], [10.282, 6.305, 12.15], [10.458, 0.494, 9.358], [6.805, 3.651, 9.692], [4.447, 2.524, 7.885], [1.002, 2.716, 5.122], [5.094, 1.615, 10.895], [8.176, 1.864, 11.227], [8.086, 0.843, 7.844], [1.573, 7.614, 9.648], [3.244, 1.565, 8.415], [6.092, 9.52, 7.691], [1.036, 3.992, 11.405], [9.304, 9.105, 7.893], [6.905, 5.936, 5.887], [1.547, 9.244, 5.726], [5.449, 5.414, 8.137], [9.769, 4.477, 8.354], [0.288, 3.91, 7.254], [2.596, 6.413, 5.848], [4.296, 10.304, 12.764], [10.462, 9.365, 5.446], [8.317, 10.004, 10.248], [6.982, 0.121, 6.861], [5.684, 3.556, 12.684], [4.428, 4.171, 10.352], [2.14, 1.703, 5.736], [8.85, 4.308, 11.362], [2.747, 7.901, 13.801], [4.805, 9.402, 8.662], [7.857, 9.764, 5.792], [9.206, 3.131, 9.07], [2.322, 7.742, 12.223], [8.753, 5.523, 7.664], [1.642, 5.239, 5.25], [1.924, 2.667, 11.213], [5.622, 3.816, 5.986], [9.032, 7.354, 5.83], [8.516, 5.862, 6.1], [8.148, 0.297, 11.68], [4.952, 2.414, 6.334], [0.8, 0.161, 10.692], [9.152, 8.893, 6.258], [4.192, 6.049, 5.829], [2.104, 0.169, 5.184], [2.278, 7.878, 5.144], [9.487, 4.816, 5.239], [2.516, 2.14, 9.781], [0.282, 9.225, 11.413], [5.515, 5.344, 6.502], [2.284, 7.912, 8.226], [5.178, 9.564, 10.23], [2.138, 6.531, 7.404], [2.01, 1.713, 7.373], [9.021, 10.392, 8.832], [1.717, 8.491, 10.969], [10.331, 5.078, 11.146], [8.195, 3.195, 10.326], [3.814, 0.082, 8.252], [1.738, 9.137, 7.329], [10.423, 5.362, 9.554], [9.08, 0.044, 12.962], [6.319, 5.986, 10.729], [3.197, 2.778, 12.221], [5.185, 0.107, 11.478], [0.465, 4.179, 5.664], [3.65, 2.209, 5.387], [2.283, 9.963, 10.466], [7.295, 10.09, 23.812], [2.047, 3.079, 23.829], [7.168, 8.449, 19.66], [2.047, 10.083, 23.817], [4.49, 6.576, 23.878], [2.305, 8.256, 19.798], [5.919, 3.079, 22.338], [9.734, 3.083, 23.875], [7.294, 3.086, 23.805], [0.674, 10.084, 22.345], [9.736, 6.586, 23.869], [0.949, 3.219, 20.233], [9.021, 8.125, 18.919], [5.51, 5.124, 18.54], [3.385, 6.611, 19.437], [4.895, 3.275, 17.693], [7.104, 4.646, 19.682], [2.046, 6.586, 23.828], [4.49, 3.074, 23.873], [0.676, 3.085, 22.354], [2.351, 4.87, 19.733], [7.839, 7.568, 13.624], [10.059, 4.834, 22.06], [10.094, 9.979, 18.402], [2.083, 8.331, 21.866], [0.984, 4.851, 18.223], [6.191, 10.112, 20.282], [9.813, 3.33, 16.662], [7.331, 8.333, 21.861], [10.233, 6.59, 18.351], [10.058, 8.335, 22.054], [5.898, 8.396, 18.097], [2.086, 4.836, 21.873], [8.589, 8.334, 23.443], [3.339, 1.326, 23.451], [6.971, 1.425, 19.593], [3.502, 5.147, 16.892], [7.333, 4.841, 21.856], [4.627, 9.976, 17.563], [4.49, 10.076, 23.876], [8.496, 2.845, 19.816], [9.736, 10.084, 23.868], [8.586, 1.334, 23.44], [7.33, 1.334, 21.854], [6.97, 3.311, 17.735], [6.593, 6.62, 20.236], [10.058, 1.337, 22.056], [4.803, 1.327, 22.054], [3.414, 9.829, 19.339], [6.29, 6.219, 16.016], [4.808, 4.83, 22.063], [3.338, 8.326, 23.451], [3.59, 8.188, 16.89], [4.843, 6.565, 17.309], [8.586, 4.834, 23.443], [1.821, 9.042, 16.272], [5.92, 10.08, 22.343], [1.092, 8.235, 18.106], [5.93, 3.087, 20.273], [9.959, 6.283, 16.415], [2.083, 1.338, 21.866], [4.806, 8.328, 22.06], [8.805, 5.194, 18.679], [7.296, 6.585, 23.822], [1.321, 2.763, 14.645], [0.677, 6.584, 22.351], [5.925, 6.58, 22.348], [3.342, 4.827, 23.456], [10.067, 3.199, 18.669], [0.372, 1.365, 18.39], [5.243, 10.333, 15.704], [0.861, 6.566, 20.208], [9.917, 8.112, 13.568], [2.27, 1.285, 19.602], [2.305, 9.428, 14.305], [1.653, 7.127, 14.767], [3.398, 1.328, 14.579], [7.072, 5.398, 12.872], [8.076, 4.86, 16.367], [5.958, 8.878, 14.177], [1.528, 4.804, 15.824], [6.664, 10.377, 12.184], [3.323, 3.227, 19.072], [0.81, 9.919, 20.146], [9.727, 2.21, 14.567], [8.245, 0.08, 18.749], [5.29, 1.274, 18.325], [4.249, 7.426, 13.958], [8.416, 4.06, 14.372], [4.298, 2.766, 15.931], [2.737, 0.2, 16.836], [10.423, 9.789, 16.385]]}, "structure_after_r2SCAN": {"cell_angstrom": [10.5, 10.5, 29.0], "elements": "Si O O Si O O O O O O O O O O Si O O O O Si O Si O Si O O O Si O O Si O Si Si O O O O O Si O O Si Si Si Si Si O O O O O O Si Si O O O Si Si Si Si O O O O O O Si Si O O O O Hf O O Hf Hf O O Hf O O O O O Hf Hf O O Hf Hf O O Hf O O O O O Hf O O O Hf Hf Hf O O Hf O O O Hf O O O O O O O O Hf O Hf Hf Hf Hf O O O O O O O O Hf Hf Hf Hf O O O Pr Gd O O Pr Pr Gd Pr Pr O O O Pr O O O O O O O", "tags": "10011111001101001000000010101101100110010001010000011001001111001111100122122122222111111222112121112121222112121222112211221121211122121222111111111111111111111111", "positions_angstrom": [[5.681, 4.967, 9.685], [6.033, 1.217, 6.159], [3.886, 8.082, 8.474], [4.659, 3.102, 11.466], [0.925, 1.41, 11.692], [10.343, 6.348, 12.143], [10.445, 0.471, 9.387], [6.771, 3.709, 9.733], [4.447, 2.524, 7.885], [1.002, 2.716, 5.122], [5.025, 1.628, 10.798], [8.189, 1.911, 11.232], [8.086, 0.843, 7.844], [1.535, 7.618, 9.62], [3.244, 1.565, 8.415], [6.092, 9.52, 7.691], [0.982, 3.979, 11.384], [9.304, 9.105, 7.893], [6.905, 5.936, 5.887], [1.547, 9.244, 5.726], [5.449, 5.414, 8.137], [9.769, 4.477, 8.354], [0.288, 3.91, 7.254], [2.596, 6.413, 5.848], [4.228, 10.286, 12.663], [10.462, 9.365, 5.446], [8.273, 10.017, 10.233], [6.982, 0.121, 6.861], [5.678, 3.586, 12.555], [4.351, 4.178, 10.275], [2.14, 1.703, 5.736], [8.819, 4.408, 11.31], [2.604, 7.872, 13.716], [4.805, 9.402, 8.662], [7.857, 9.764, 5.792], [9.168, 3.15, 9.065], [2.475, 7.655, 12.106], [8.753, 5.523, 7.664], [1.642, 5.239, 5.25], [1.882, 2.668, 11.191], [5.622, 3.816, 5.986], [9.032, 7.354, 5.83], [8.516, 5.862, 6.1], [8.102, 0.334, 11.638], [4.952, 2.414, 6.334], [0.814, 0.133, 10.705], [9.152, 8.893, 6.258], [4.192, 6.049, 5.829], [2.104, 0.169, 5.184], [2.278, 7.878, 5.144], [9.487, 4.816, 5.239], [2.476, 2.123, 9.769], [0.314, 9.199, 11.459], [5.515, 5.344, 6.502], [2.284, 7.912, 8.226], [5.206, 9.557, 10.216], [2.138, 6.531, 7.404], [2.01, 1.713, 7.373], [9.014, 10.39, 8.83], [1.727, 8.453, 10.957], [10.324, 5.129, 11.132], [8.171, 3.25, 10.333], [3.814, 0.082, 8.252], [1.738, 9.137, 7.329], [10.445, 5.37, 9.532], [9.046, 0.054, 12.909], [6.162, 6.088, 10.698], [3.173, 2.779, 12.178], [5.145, 0.143, 11.411], [0.465, 4.179, 5.664], [3.65, 2.209, 5.387], [2.288, 9.936, 10.456], [6.935, 10.005, 23.272], [1.687, 2.994, 23.289], [6.813, 8.307, 19.152], [1.688, 9.999, 23.277], [4.131, 6.491, 23.338], [2.0, 8.13, 19.302], [5.56, 2.994, 21.798], [9.375, 2.998, 23.335], [6.935, 3.002, 23.265], [0.315, 10.0, 21.805], [9.376, 6.501, 23.329], [0.64, 3.14, 19.729], [8.678, 8.079, 18.481], [5.577, 5.149, 17.591], [3.07, 6.471, 19.136], [4.644, 3.258, 17.249], [6.803, 4.579, 19.198], [1.687, 6.501, 23.288], [4.131, 2.989, 23.333], [0.317, 3.0, 21.814], [1.982, 4.809, 19.26], [7.713, 7.714, 13.369], [9.7, 4.749, 21.52], [9.74, 9.939, 17.948], [1.723, 8.247, 21.325], [0.632, 4.824, 17.739], [5.844, 9.996, 19.665], [9.512, 3.255, 16.289], [6.972, 8.248, 21.32], [9.881, 6.548, 17.883], [9.698, 8.25, 21.514], [5.708, 8.209, 17.486], [1.726, 4.752, 21.332], [8.23, 8.249, 22.902], [2.979, 1.242, 22.91], [6.67, 1.42, 19.058], [3.242, 5.129, 16.327], [6.973, 4.757, 21.316], [4.43, 9.859, 17.371], [4.13, 9.992, 23.336], [8.185, 2.822, 19.457], [9.376, 9.999, 23.328], [8.226, 1.249, 22.899], [6.97, 1.25, 21.314], [6.725, 3.018, 17.448], [6.17, 6.506, 19.71], [9.699, 1.252, 21.515], [4.444, 1.242, 21.514], [3.139, 9.709, 19.043], [6.124, 6.171, 15.153], [4.449, 4.745, 21.523], [2.979, 8.241, 22.911], [3.258, 8.153, 16.734], [4.607, 6.53, 16.418], [8.227, 4.749, 22.902], [1.611, 9.104, 16.023], [5.561, 9.995, 21.803], [0.728, 8.157, 17.652], [5.551, 3.092, 19.741], [9.565, 6.252, 15.957], [1.723, 1.254, 21.326], [4.447, 8.243, 21.52], [8.503, 5.115, 18.244], [6.937, 6.5, 23.281], [1.195, 2.68, 14.441], [0.318, 6.5, 21.811], [5.566, 6.495, 21.808], [2.982, 4.742, 22.916], [9.73, 3.128, 18.26], [0.024, 1.3, 17.928], [4.978, 10.26, 15.517], [0.498, 6.494, 19.701], [9.785, 8.199, 13.583], [2.03, 1.212, 19.021], [2.128, 9.423, 14.079], [1.423, 7.148, 14.596], [3.214, 1.273, 14.374], [6.982, 5.487, 12.8], [7.714, 4.708, 16.0], [5.831, 8.892, 13.98], [1.136, 4.792, 15.42], [6.612, 10.487, 12.165], [2.988, 3.257, 18.495], [0.459, 9.833, 19.631], [9.544, 2.108, 14.27], [7.918, 0.103, 18.187], [4.865, 1.266, 17.963], [4.064, 7.424, 14.176], [8.293, 3.983, 14.035], [4.416, 2.772, 15.434], [2.49, 0.244, 16.647], [10.142, 9.712, 15.908]]}, "notes_on_the_results": {"known_limit": "Where our DFT code holds a lanthanide's 4f shell in the core, it uses pslibrary's PAW files with an added f projector. That projector was set by agreement with VASP, so a repeat in VASP isn't wholly independent. "}, "run_times": ["melt and quench of 2 cells with the learned potential PET-MAD, 64 runs (164 atoms): 1,934 to 5,823 s each on 4 vCPUs (AMD EPYC, Intel Xeon).", "r²SCAN relaxation in VASP, 128 runs (164 atoms): 898 to 4,539 s each on 16 vCPUs (AMD EPYC, Intel Xeon).", "HSE06 single point in VASP, 4 runs (164 atoms): 1,324 to 2,390 s each on 16 vCPUs (AMD EPYC, Intel Xeon)."]}